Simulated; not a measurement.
{"formula": "CuNbS3", "space_group": "Pnma", "property": "electric field gradients and quadrupole couplings", "method": {"name": "r²SCAN", "program": "dft", "known_error": "In our tests on 74 crystals, 83 quadrupole couplings of various elements lay typically 10% from the measured ones, and within 25% four times in five, though small ones can be far off."}, "notes": ["The gradients are for atoms at rest. Vzz is the tensor's principal value of largest size. A coupling is the size of eQVzz/h, for the isotope's tabulated quadrupole moment Q (Stone, IAEA, INDC(NDS)-0833, 2021). A site's number counts its element's sites in the structure's order.", "The remaining notes are on the crystal's structure and ground state.", "r²SCAN puts Cu's and Ag's filled d levels too high, so such a compound's gap is typically 0.6 to 1.1 eV too narrow, and can close."], "structure": {"cell": {"a": 9.542, "b": 3.512, "c": 11.926}, "sites": [["Cu", "4c", 0.2287, 0.25, 0.2132], ["Nb", "4c", 0.3944, 0.25, 0.8657], ["S", "4c", 0.277, 0.25, 0.3988], ["S", "4c", 0.4182, 0.25, 0.0986], ["S", "4c", 0.4157, 0.25, 0.6748]], "relaxed_in": "r²SCAN", "starting_structure": "a calculated one from the Open Quantum Materials Database"}, "values": {"sites": {"Cu": {"Vzz_1e21_V_per_m2": 3.13, "asymmetry": 0.72, "Vzz_axis": "towards a neighbouring S", "isotope": "63Cu", "quadrupole_coupling_size_MHz": 16.7, "highest_NQR_line_MHz": 9.02}, "Nb": {"Vzz_1e21_V_per_m2": -3.75, "asymmetry": 0.37, "isotope": "93Nb", "quadrupole_coupling_size_MHz": 29.0, "highest_NQR_line_MHz": 4.78}, "S1": {"Vzz_1e21_V_per_m2": 2.86, "asymmetry": 0.12, "isotope": "33S", "quadrupole_coupling_size_MHz": 4.79, "highest_NQR_line_MHz": 2.4}, "S2": {"Vzz_1e21_V_per_m2": -2.86, "asymmetry": 0.29, "isotope": "33S", "quadrupole_coupling_size_MHz": 4.8, "highest_NQR_line_MHz": 2.43}, "S3": {"Vzz_1e21_V_per_m2": -7.04, "asymmetry": 0.25, "isotope": "33S", "quadrupole_coupling_size_MHz": 11.8, "highest_NQR_line_MHz": 5.97}}}, "ground_state": {"method": "r²SCAN", "program": "dft", "energy_above_hull_meV_per_atom": 0, "magnetic_order": "none"}, "notes_on_the_results": {"notes": ["By Löwdin's projections, Cu's d orbitals hold 9.64 electrons, and dxy + dx²−y² − (dxz + dyz)/2 − dz² is +0.07, with z along the axis of Vzz. These counts move charge from anions to cations, so they compare only between sites with like neighbours, and to about 0.03 electron. A positive imbalance makes Vzz more positive, but uneven p orbitals, which aren't counted, often outweigh it."]}, "run_times": {"this_property": ["r²SCAN single point with electric field gradients (20 atoms, 96 k-points): 28 s on 4 vCPUs (AMD EPYC).", "r²SCAN single point (20 atoms, 96 k-points): 36 s on 4 vCPUs (AMD EPYC).", "Together these used 4.3 vCPU-minutes."]}}